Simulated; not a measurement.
{"formula": "FeNi2PdN", "space_group": "P4/mmm", "property": "magnetic moments under pressure", "method": {"name": "r²SCAN, from cells of slightly less and more volume with the shape and atoms relaxed, at 0 K", "program": "dft", "known_error": "In our tests of r²SCAN on three strongly magnetic metals, the net moment's fall with pressure was within 12% of the measured one in two of them, but three times too small in YFe₂, and in 29 crystals whose d ln m/d ln V was 1 or more, another meta-GGA found no magnetic order in half, and typically differed by a factor of two in the rest."}, "notes": ["The remaining notes are on the crystal's structure and ground state.", "r²SCAN can give a metal moments that are too large, or that the real one lacks, and can choose the wrong order."], "structure": {"cell": {"a": 3.773, "c": 3.854}, "sites": [["Fe", "1a", 0, 0, 0], ["Ni", "2e", 0, 0.5, 0.5], ["Pd", "1c", 0.5, 0.5, 0], ["N", "1b", 0, 0, 0.5]], "relaxed_in": "r²SCAN", "starting_structure": "a calculated one from the Alexandria database"}, "values": {"log_moment_slope_with_log_volume": 0.49, "hydrostatic_bulk_modulus_GPa": 214}, "ground_state": {"method": "r²SCAN", "program": "dft", "energy_above_hull_meV_per_atom": 0, "magnetic_order": "ferromagnetic"}, "notes_on_the_results": {"notes": ["With 2% less and more volume (steps of 0.02 in ln V), and the shape and atoms relaxed, in the same magnetic order, the pressure changes by +4.49 and −4.07 GPa, which is a bulk modulus of 214 GPa. Each 1% of volume changes a by 0.33% and c by 0.35%.", "The integral of the spin density's size, which is 0.95 μB per atom, changes by −0.97% when squeezed and by +1.00% when stretched, so d ln m/d ln V is 0.49. The net moment changes by −0.027 and +0.027 μB per formula unit."]}, "run_times": {"this_property": ["r²SCAN relaxation in a fixed cell, 5 runs (5 atoms, 1,458 k-points, spin-polarised, 1 step): 7 to 10 s each on 16 vCPUs (AMD EPYC), summing to 44 s."]}}